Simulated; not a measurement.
{"formula": "ScAl3C3", "space_group": "P6_3/mmc", "property": "dielectric response", "method": {"name": "r²SCAN perturbation theory, at 0 K", "program": "dft", "known_error": "In our tests against measurements, in r²SCAN, electronic permittivities over 5, in transition metals' compounds, were typically 16% too high (12 crystals), and static ones over 40 were from 6 to 130% too high, the largest worst (8, mostly measured at room temperature)."}, "notes": ["The indices and the reflectance, at normal incidence, hold well below the gap and above the vibrations, and the polarisability is by Clausius and Mossotti's relation. A single permittivity is a mean over directions, and the single index and the reflectance follow from the mean electronic permittivity. The principal indices are listed lowest first, and the birefringence is their spread.", "Tensors have x along a and y in the plane of a and b, and a Born tensor is that of the atom at its site's listed position, with a row for each direction of the field. An element's sites are numbered in the structure's order.", "The listed frequencies are harmonic, at Γ and transverse, with each degenerate set given once. Stability away from Γ wasn't calculated.", "The remaining notes are on the crystal's structure and ground state.", "In an intermetallic compound, boride, carbide or silicide of a transition metal, the gap in r²SCAN can be too wide as well as too narrow."], "caution": "Some of these results are doubtful; see the notes after them.", "values": {"static_permittivity": 132, "electronic_permittivity": 9.91, "ionic_permittivity": 122, "refractive_index": 3.15, "principal_refractive_indices": [3.096, 3.096, 3.25], "birefringence": 0.155, "reflectance_below_the_gap": 0.268, "electronic_polarisability_Å3_per_formula_unit": 14.5, "static_permittivity_tensor": [[21.9, 0, 0], [0, 21.9, 0], [0, 0, 353]], "electronic_permittivity_tensor": [[9.58, 0, 0], [0, 9.58, 0], [0, 0, 10.6]], "born_charges_e": [{"site": "Sc", "mean": 3.68, "tensor": [[4.0, 0, 0], [0, 4.0, 0], [0, 0, 3.04]]}, {"site": "Al1", "mean": 2.86, "tensor": [[2.34, 0, 0], [0, 2.34, 0], [0, 0, 3.9]]}, {"site": "Al2", "mean": 2.44, "tensor": [[2.23, 0, 0], [0, 2.23, 0], [0, 0, 2.87]]}, {"site": "C1", "mean": -3.37, "tensor": [[-2.72, 0, 0], [0, -2.72, 0], [0, 0, -4.68]]}, {"site": "C2", "mean": -4.03, "tensor": [[-4.04, 0, 0], [0, -4.04, 0], [0, 0, -4.0]]}], "infrared_active_frequencies_cm-1": [68, 192, 274, 372, 506, 558, 763, 793], "permittivity_that_each_adds": [111, 2.82, 0.97, 1.67, 1.0, 3.88, 0.32, 0.54], "other_optical_frequencies_cm-1": [119, 135, 184, 186, 236, 244, 276, 332, 382, 472, 558, 589, 589, 619, 635, 641, 793, 830], "highest_polar_longitudinal_frequency_cm-1": 856}, "structure": {"cell": {"a": 3.346, "c": 16.722}, "sites": [["Sc", "2a", 0, 0, 0], ["Al", "2c", "1/3", "2/3", 0.25], ["Al", "4f", "1/3", "2/3", 0.6295], ["C", "2d", "1/3", "2/3", 0.75], ["C", "4f", "1/3", "2/3", 0.0869]], "relaxed_in": "r²SCAN", "starting_structure": "a measured one from the Crystallography Open Database"}, "ground_state": {"method": "r²SCAN", "program": "dft", "energy_above_hull_meV_per_atom": 0, "magnetic_order": "none"}, "notes_on_the_results": {"notes": ["Of the 122 that the ions add to the mean permittivity, 111 comes from the vibration at 68 cm⁻¹ (kinetic energy 66% Al and 33% C). The polar vibrations' mean frequency, weighted by what each adds and taken over inverse squares, is 71 cm⁻¹.", "The lowest optical vibration's kinetic energy is 66% Al and 33% C, and the highest one's 82% C and 18% Al.", "With so narrow a gap the electronic permittivity can be far off.", "The structure's symmetry forbids piezoelectricity."]}, "run_times": {"this_property": ["r²SCAN DFPT Γ-point phonons, permittivity and Born charges with their ground state (14 atoms, 128 k-points, 1,024-point k-mesh for the field's response in a reduced basis): 2.7 min on 16 vCPUs (AMD EPYC).", "r²SCAN DFPT Γ-point phonons with their ground state (14 atoms, 507 k-points): 2.6 min on 16 vCPUs (AMD EPYC).", "Together these used 85 vCPU-minutes."]}}